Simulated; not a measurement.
{"film": "amorphous In–Ga oxide (In:Ga = 1:5)", "defect": "one H in an oxygen vacancy", "method": "Plane-wave PAW DFT in VASP 6.6.1, with the potentials In_d, Ga_d_GW, Zn, O and H, at 450 eV, in a periodic amorphous cell of about 72 metal atoms, made self-consistent at the one k-point (¼, ¼, ¼). Each run begins with a rough one in PBEsol, which in a charged cell gives a BRMIX warning, as it starts from neutral atoms. Every run is a single point at a structure that r²SCAN relaxed in our DFT code, in a cell that a learned potential had quenched. A defect's structure is a minimum from a search about one site. It needn't be the lowest there, nor its charge the stable one. The cell has one defect for about 100 O, and a uniform background cancels any charge. Its O are matched to the perfect film's by the least movement, which also names any vacant site, and a distance from the defect is from the nearest of that site and its H. r²SCAN and LAK are meta-GGAs, and HSE06 is a screened hybrid. A quadrupole coupling, as NMR sees it, is C_Q = eQV_zz/h, where V_zz is the largest principal value in size of the electric field gradient at the nucleus, with the atoms at rest and no spin. η is that tensor's asymmetry, from 0 to 1, and near 1 the sign of C_Q means little. Q is 2.85783 for ²H, −25.58 for ¹⁷O, 772 for ¹¹⁵In, 107 for ⁷¹Ga and 122 for ⁶⁷Zn, in mb (Pyykkö, Mol. Phys. 116, 1328, 2018), the last good to 8%. The cores are frozen, so their polarisation is left out. The atoms described are any H, any hydroxyl's O, the nearest metal to any H on metal and, where electrons are trapped, the nearby metal or pair of metals whose spheres gain most s electrons in r²SCAN. Beside an H, those must also match the metals that hold the electrons in our DFT code. If that leaves no O or no metal, the most changed one is added, which is that within 4 Å whose 1s level the defect moves most, up or down. In, Ga and Zn count as bonded to O within 2.65, 2.35 and 2.5 Å, and to H within 2.45, 2.2 and 2.25, and H to O within 1.3.", "film's_making": "The film is modelled by 8 cubic, periodic and stoichiometric cells of 180 atoms, with no surface and no hydrogen of their own. A learned potential cooled each from a melt, at 10 K/ps from 1,900 to 700 K, at no pressure. r²SCAN relaxed the cells to zero pressure, though a cube keeps a shear stress of about 1 GPa, and aged them: it put a vacancy (neutral, and +2) or a proton at each O, or a hydride beside each metal atom, relaxed, undid that and relaxed again, and kept any form that was over 0.04 eV lower with no O–O or metal–metal bond. A wider search can still find lower ones. A sputtered or ALD film isn't made so, and its structure may differ.", "known_errors": "Against PySCF's r²SCAN with all electrons in 11 small molecules, the gradients at In, Ga and Zn were on average 10 to 12% too small with the usual potentials, and 2 to 4% with semicore ones, which free the next s and p shells. With either they were about 4% too small at O, and 3% too large at H. In four cells of amorphous InGaZnO₄, semicore potentials raised In's by 10%, Ga's by 9% and Zn's by 4%. No value here is corrected for that. In five defects' cells with the usual potentials, a cutoff of 600 eV or four k-points moved an element's in r²SCAN by under 1% on average. No larger cell was tried, and no second code has repeated a film.", "lab_check": "Against seven measured couplings of Zn, Ga and O in crystalline oxides and hydroxides, r²SCAN's median miss was 20%, which misses our bar of 15%, LAK's 20% and HSE06's 18%. r²SCAN's were 20 to 26% too small at three Ga, 43% at the one Zn, and up to 17% too large at three O. With semicore potentials, which we tried afterwards, its median miss was 18%. We found none at In or H, or in a film.", "series": "Quadrupole couplings: single H atoms in oxygen vacancies in amorphous In–Ga oxide (In:Ga = 1:5)", "cell": {"name": "cell 5, site 147", "atoms_with_no_defect": "In12 Ga60 O108", "side_Å": 12.96, "film's_density_g/cm³": 5.5}, "charge": "−1", "hydrogen_is": "H on metal", "metals_about_the_vacant_site_in_the_perfect_film": "Ga3", "atoms_within_4_Å_of_the_defect_or_described_below,_by_their_numbers_in_this_cell,_xyz_in_Å": "the vacant site: -0.48 -0.67 0.42; H 179: 0.00 0.00 0.00; Ga 36: -0.08 -1.33 1.53; Ga 62: -0.94 1.25 0.12; Ga 43: -1.66 -2.11 -0.06; Ga 15: 1.46 0.20 -1.91; O 100: 0.53 1.77 -1.69; O 130: 0.31 0.16 2.68; O 166: 0.23 -1.16 -2.31; O 78: 1.35 -2.46 0.85; O 86: 0.28 2.45 0.94; O 72: -2.21 1.17 1.46; O 127: -2.51 -1.28 -1.50; O 87: 2.77 -0.40 -0.69; O 92: -1.98 1.81 -1.29; O 97: -0.40 -2.30 3.20; O 85: -0.86 -3.56 -1.00; Ga 35: 1.18 1.92 2.48; Ga 63: -1.53 -0.77 -3.01; O 144: 2.91 1.02 1.66; Ga 60: 0.64 -3.99 -0.07; Ga 29: 1.04 3.37 -0.42; O 93: -2.97 -3.37 0.43; Ga 64: 3.01 -2.22 -0.29; Ga 65: -1.63 1.57 3.20; Ga 28: -0.90 2.44 -2.78", "about_this_form": ["Its H is bonded as at charge +1, and metals nearby trap the two further electrons. Except in Ga-rich films with no In, such forms nearly always lie over their site's form at +1 in HSE06, even with the Fermi level at the conduction edge."], "nuclei": [{"nucleus": "²H of atom 179", "is": "an H on metal", "neighbours_(and_how_many_O_each_metal_has)": "Ga at 1.57 Å (3 O), Ga at 2.03 Å (3 O); nearest O at 2.50 and 2.59 Å", "C_Q_MHz": {"r²SCAN": 0.07, "LAK": 0.073, "HSE06": 0.071}, "η": {"r²SCAN": 0.35, "LAK": 0.36, "HSE06": 0.37}}, {"nucleus": "¹⁷O of atom 93", "is": "the most changed O within 4 Å", "neighbours_(and_how_many_O_each_metal_has)": "Ga at 1.88 Å (3 O), Ga at 1.91 Å (5 O), In at 2.03 Å (6 O)", "from_the_defect_Å": 3.67, "in_the_perfect_film": "Ga at 1.88 Å (4 O), Ga at 1.95 Å (5 O), In at 2.07 Å (6 O)", "moved_from_there_Å": 0.33, "in_the_perfect_film_in_r²SCAN": {"C_Q_MHz": 5.32, "η": 0.27}, "C_Q_MHz": {"r²SCAN": 4.87, "LAK": 4.5, "HSE06": 5.11}, "η": {"r²SCAN": 0.77, "LAK": 0.79, "HSE06": 0.77}}, {"nucleus": "⁷¹Ga of atom 62", "is": "the nearest metal to an H on metal", "neighbours": "O at 1.84, 1.85 and 1.89 Å; H at 1.57 Å; nearest metal Ga at 2.95 Å", "from_the_defect_Å": 1.57, "in_the_perfect_film": "O at 1.85, 1.85, 1.90, 1.90 and 2.23 Å; nearest metal Ga at 3.00 Å", "moved_from_there_Å": 0.14, "in_the_perfect_film_in_r²SCAN": {"C_Q_MHz": 8.9, "η": 0.71}, "C_Q_MHz": {"r²SCAN": -19.2, "LAK": -19.2, "HSE06": -19.5}, "η": {"r²SCAN": 0.59, "LAK": 0.6, "HSE06": 0.6}}, {"nucleus": "⁷¹Ga of atom 43", "is": "a metal with a share of the trapped electrons", "neighbours": "O at 1.86, 1.88 and 1.91 Å; nearest metal Ga at 2.38 Å", "from_the_defect_Å": 1.92, "in_the_perfect_film": "O at 1.82, 1.85, 1.85 and 1.88 Å; nearest metal Ga at 2.88 Å", "moved_from_there_Å": 0.33, "s_electrons_gained_in_r²SCAN": 0.13, "in_the_perfect_film_in_r²SCAN": {"C_Q_MHz": 15.4, "η": 0.72}, "C_Q_MHz": {"r²SCAN": -29.4, "LAK": -30.9, "HSE06": -30.6}, "η": {"r²SCAN": 0.5, "LAK": 0.48, "HSE06": 0.5}}, {"nucleus": "⁷¹Ga of atom 36", "is": "a metal with a share of the trapped electrons", "neighbours": "O at 1.92, 1.95 and 1.96 Å; H at 2.03 Å; nearest metal Ga at 2.38 Å", "from_the_defect_Å": 1.36, "in_the_perfect_film": "O at 1.88, 1.91, 1.92, 1.92 and 2.06 Å; nearest metal Ga at 2.86 Å", "moved_from_there_Å": 0.79, "s_electrons_gained_in_r²SCAN": 0.12, "in_the_perfect_film_in_r²SCAN": {"C_Q_MHz": 18.6, "η": 0.88}, "C_Q_MHz": {"r²SCAN": -25.1, "LAK": -26.4, "HSE06": -26.3}, "η": {"r²SCAN": 0.22, "LAK": 0.23, "HSE06": 0.25}}], "other_atoms_within_4_Å": {"columns": "the atom (and its neighbours), its distance from the defect in Å, C_Q in MHz in the perfect film in r²SCAN, the same here in r²SCAN, LAK and HSE06, and η here in r²SCAN", "rows": ["Ga 15 (4 O) 2.41 -16.3 -12.9 -12.9 -13.4 0.90", "O 100 (Ga3, was Ga4) 2.50 -4.65 -5.33 -5.14 -5.46 0.95", "O 130 (Ga3) 2.53 2.99 3.54 3.38 3.68 0.76", "O 166 (Ga3) 2.59 6.17 6.26 5.98 6.40 0.25", "O 78 (Ga3) 2.60 -3.33 4.04 3.89 4.17 0.53", "O 86 (Ga3) 2.64 5.84 5.19 4.83 5.39 0.04", "O 72 (Ga3) 2.73 5.57 5.26 4.90 5.46 0.25", "O 127 (Ga3) 2.86 4.70 5.26 4.96 5.41 0.46", "O 87 (Ga3) 2.88 4.97 5.68 5.45 5.77 0.58", "O 92 (InGa2) 2.97 5.16 5.16 4.81 5.37 0.52", "O 97 (Ga3) 3.23 5.57 4.61 4.36 4.76 0.69", "O 85 (Ga3) 3.25 2.57 -2.50 -2.35 -2.62 0.94", "Ga 35 (5 O, was 4 O) 3.36 -17.1 -12.5 -12.8 -12.9 0.76", "Ga 63 (4 O) 3.47 19.6 -19.1 -19.2 -19.8 0.74", "O 144 (Ga3, was Ga2) 3.50 5.65 6.39 6.16 6.50 0.34", "Ga 60 (5 O) 3.54 23.7 22.9 23.1 23.6 0.09", "Ga 29 (5 O) 3.55 -23.2 -22.3 -22.5 -23.2 0.75", "Ga 64 (5 O) 3.75 -13.0 -10.7 -10.7 -11.2 0.91", "Ga 65 (4 O) 3.76 29.3 29.6 29.9 30.5 0.87", "Ga 28 (5 O) 3.81 16.4 18.4 18.6 18.9 0.70"]}, "run_times": ["r²SCAN ground state, with core levels and field gradients, in VASP, 2 runs (180 atoms): 719 to 736 s each on 16 vCPUs (AMD EPYC).", "LAK ground state, with core levels and field gradients, in VASP (180 atoms): 672 s on 16 vCPUs (Intel Xeon).", "HSE06 ground state, with core levels and field gradients, in VASP (180 atoms): 2,979 s on 16 vCPUs (Intel Xeon)."]}